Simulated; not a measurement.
{"material": "amorphous SiO₂/largely crystalline HfO₂ with an oxide layer of 50% Ba and 50% Y", "family": "dipole layers between amorphous silica and largely crystalline hafnia", "design": {"dopant": "Y", "codopant": "Ba", "share": 50}, "added_cations_1e14_per_cm2": {"Ba": 3.63, "Y": 3.63}, "method": "Learned potentials made this structure. NEP89 quenched the two films, and PET-MAD relaxed them, and then, with every mass set to 25 u, melted the middle of the stack at 5000 K, held it at 3200 K for 4.5 ps, cooled it to 1400 K in 9 ps and then to 100 K, and relaxed it. r²SCAN at 500 eV (PAW, Γ point, dipole correction) then relaxed it for up to 12 steps, towards 0.12 eV/Å. Atoms tagged 0 stayed where the potentials put them, and those tagged 2 moved as one body. The undoped stacks' and crystalline oxides' values were calculated beforehand in the DFT code, with the same PAW files. A threshold shift is the vacuum step of a blank, which is the same stack with a layer of HfO₂, less this stack's.", "check_against_measurements": "This method missed its check: for six elements, differences between mean shifts were 0.32 V off, where 0.25 was allowed and predicting no change gives 0.44. That supports a large change's direction, and not its size. The other quantities are unchecked. No measured shift was compared for Ba. Measured with Y alone, in other stacks: −0.14 V for 0.1 nm of its oxide, and −0.22 V for 0.7 nm (Zheng et al., IEEE Transactions on Electron Devices, 2022).", "limits": "There is no silicon channel, gate metal or fixed charge, and the layer was put at the interface by hand. The potentials have no explicit long-range electrostatics. PET-MAD's energies favour large dipoles more than r²SCAN's do, so it probably exaggerates differences between layers. The slab's free faces can set its gap. The melt's height is fixed by an assumed volume for each oxide, which the added thickness mostly repeats.", "note": "This is one small glass. Its step scatters from glass to glass by 0.6 to 1.2 V, depending on the layer, so only the mean of many is a prediction. A state's shares are as the DFT code divides it among the atoms, and another division would give other shares.", "zero_of_the_shifts": "The blank only adds HfO₂ to HfO₂, which should shift nothing, yet its vacuum step lies 0.26 ± 0.05 V from that of the stack with no layer, for an unknown cause. So the zero of these shifts is unsure by about that much, and those from the blank were mostly more negative than the measured ones.", "threshold_shift_of_all_cells_V": {"mean": -1.091, "standard_error": 0.063, "cells": 128, "mean_from_the_stack_with_no_layer": -0.827}, "r2SCAN": {"vacuum_step_hafnia_less_silica_eV": -0.59, "slab_gap_eV": 4.147, "highest_filled_state_shares": {"O": 0.9, "Si": 0.0, "Hf": 0.02, "Ba": 0.04, "Y": 0.03}, "lowest_empty_state_shares": {"O": 0.58, "Si": 0.03, "Hf": 0.15, "Ba": 0.12, "Y": 0.11}, "threshold_shift_V": -0.935, "largest_force_left_eV_per_angstrom": 0.115, "dopants": {"Ba": {"effective_coordination_number": 5.39, "oxygen_bond_angstrom": 2.681, "share_of_its_oxygens_on_Si": 0.7, "share_of_its_oxygens_on_Hf": 0.25}, "Y": {"effective_coordination_number": 5.07, "oxygen_bond_angstrom": 2.229, "share_of_its_oxygens_on_Si": 0.39, "share_of_its_oxygens_on_Hf": 0.61}}, "Si_O_Si_bridges": 42, "oxygens_on_one_Si": 12, "O_O_bonds": 0}, "structure_from_the_learned_potentials": {"cell_angstrom": [10.5, 10.5, 30.0], "elements": "O Si Si O O O Si O O O O Si O Si Si O Si Si O O O Si Si O O O O O O O O O Si O O O Si Si O O O Si O O O O Si O Si O Si O O O O Si O O Si Si O O Si Si O O Si O Si O O O Hf O O Hf O O Hf O O O Hf Hf Hf O O Hf O O Hf O O Hf O O O Hf O O O O O O Hf Hf O O O O O O O O O O O Hf Hf O O O O O O Hf Hf O O Hf O O Hf Hf Hf O O O O Hf O Hf Hf Hf O O Ba Y Y O Ba O Ba O O O Y O O Y Ba O", "tags": "110111100111101011111011101101111001010000000011000001100111110010010000122122112221122122111222111111122111211212221221112122122211222221111221111111111111111111", "positions_angstrom": [[1.518, 2.534, 9.83], [1.75, 8.121, 9.665], [0.545, 3.571, 9.082], [0.47, 2.733, 12.268], [0.09, 4.699, 10.174], [8.271, 2.999, 12.205], [4.184, 3.509, 13.075], [4.433, 6.752, 5.495], [5.133, 9.379, 5.991], [8.594, 9.444, 10.8], [4.862, 5.526, 9.743], [10.112, 6.162, 10.783], [9.484, 0.966, 13.374], [8.955, 9.348, 7.131], [7.215, 9.238, 11.668], [5.259, 4.156, 5.551], [1.551, 0.009, 17.27], [8.306, 10.498, 14.054], [2.212, 0.618, 18.689], [4.456, 0.717, 10.502], [7.021, 5.318, 12.683], [8.358, 6.497, 8.385], [3.387, 10.32, 11.417], [5.592, 3.178, 12.281], [2.968, 3.491, 11.916], [4.256, 7.725, 7.932], [8.754, 6.499, 9.932], [9.933, 6.109, 12.349], [6.817, 6.023, 8.308], [3.916, 2.335, 14.126], [0.568, 9.211, 17.366], [7.178, 10.422, 12.835], [5.774, 0.204, 9.716], [9.848, 2.943, 8.107], [9.446, 10.3, 8.345], [4.021, 9.554, 12.655], [4.066, 5.213, 5.929], [1.856, 2.443, 11.417], [5.896, 3.523, 7.961], [5.955, 1.586, 6.036], [10.474, 4.151, 5.818], [6.244, 3.152, 6.415], [1.408, 8.662, 8.168], [2.59, 8.597, 5.928], [10.284, 9.016, 6.206], [8.441, 7.936, 7.705], [6.973, 3.95, 11.891], [9.639, 1.302, 10.633], [6.064, 0.06, 6.649], [7.864, 3.404, 6.228], [1.165, 8.214, 6.635], [2.559, 4.74, 5.481], [1.379, 4.453, 7.984], [7.261, 0.908, 9.722], [2.263, 0.935, 11.838], [1.242, 4.994, 6.433], [0.971, 6.608, 6.464], [2.672, 6.749, 9.678], [9.514, 2.003, 12.102], [8.761, 0.23, 9.796], [6.049, 9.285, 10.503], [6.965, 4.119, 10.249], [9.262, 3.897, 6.893], [3.867, 6.323, 8.722], [2.591, 9.245, 10.446], [5.434, 0.229, 8.149], [4.122, 8.143, 6.334], [0.488, 7.518, 10.432], [6.134, 4.733, 9.022], [9.126, 5.378, 7.535], [7.634, 10.082, 6.492], [3.843, 5.244, 7.528], [3.87, 2.351, 18.806], [5.524, 7.67, 22.702], [5.522, 10.393, 22.509], [0.134, 2.201, 19.049], [9.023, 7.669, 22.701], [7.275, 5.183, 24.464], [0.43, 7.516, 18.832], [1.999, 5.983, 19.017], [9.026, 10.393, 22.509], [0.272, 2.743, 24.514], [9.023, 3.89, 24.09], [9.037, 4.899, 20.433], [7.236, 2.231, 19.285], [3.772, 5.184, 24.464], [9.021, 2.419, 22.701], [3.929, 7.293, 18.968], [3.772, 7.992, 24.516], [7.273, 2.742, 24.519], [9.035, 10.046, 20.394], [0.191, 1.044, 20.707], [8.82, 8.673, 18.62], [9.024, 9.14, 24.092], [0.274, 7.992, 24.515], [0.274, 10.434, 24.466], [7.254, 1.022, 20.881], [1.951, 4.694, 20.476], [3.767, 6.48, 17.145], [5.718, 3.459, 18.727], [8.966, 3.4, 18.638], [7.285, 8.989, 20.698], [0.484, 3.982, 16.089], [0.272, 5.184, 24.464], [2.024, 3.89, 24.09], [7.248, 7.499, 19.309], [5.575, 8.629, 18.789], [7.906, 5.814, 15.554], [7.273, 10.432, 24.466], [8.895, 9.071, 14.57], [3.794, 3.696, 20.369], [9.025, 5.143, 22.506], [2.26, 8.454, 18.962], [2.024, 10.392, 22.509], [5.524, 5.144, 22.508], [5.524, 2.419, 22.703], [3.745, 0.975, 20.787], [5.524, 3.89, 24.091], [7.273, 6.555, 22.99], [3.629, 3.184, 17.045], [1.822, 3.288, 18.84], [7.29, 6.265, 20.923], [2.024, 2.418, 22.701], [7.326, 3.708, 20.684], [3.773, 2.743, 24.516], [3.773, 1.303, 22.992], [5.552, 4.82, 20.384], [7.274, 7.992, 24.518], [2.022, 5.144, 22.507], [2.023, 9.14, 24.091], [0.261, 9.022, 20.416], [8.775, 0.824, 18.772], [0.272, 6.554, 22.989], [5.524, 9.14, 24.092], [0.272, 1.304, 22.991], [2.023, 7.67, 22.699], [3.773, 10.434, 24.467], [3.9, 6.202, 20.783], [2.591, 0.08, 16.086], [2.197, 9.943, 20.431], [0.208, 6.265, 20.802], [7.272, 1.304, 22.992], [3.773, 6.555, 22.99], [5.477, 10.104, 20.363], [5.558, 0.972, 18.808], [0.314, 1.154, 17.116], [1.397, 2.1, 14.799], [9.336, 5.05, 16.895], [8.406, 6.756, 13.68], [7.002, 7.906, 12.481], [4.651, 6.893, 12.161], [4.182, 4.964, 13.767], [5.504, 4.857, 16.12], [0.151, 3.681, 20.605], [5.792, 6.089, 18.851], [3.894, 8.921, 20.713], [2.136, 4.966, 17.069], [0.367, 6.516, 17.116], [8.839, 6.132, 18.85], [9.091, 10.027, 16.877], [4.883, 0.228, 14.892], [7.698, 0.654, 15.408]]}, "structure_after_r2SCAN": {"cell_angstrom": [10.5, 10.5, 30.0], "elements": "O Si Si O O O Si O O O O Si O Si Si O Si Si O O O Si Si O O O O O O O O O Si O O O Si Si O O O Si O O O O Si O Si O Si O O O O Si O O Si Si O O Si Si O O Si O Si O O O Hf O O Hf O O Hf O O O Hf Hf Hf O O Hf O O Hf O O Hf O O O Hf O O O O O O Hf Hf O O O O O O O O O O O Hf Hf O O O O O O Hf Hf O O Hf O O Hf Hf Hf O O O O Hf O Hf Hf Hf O O Ba Y Y O Ba O Ba O O O Y O O Y Ba O", "tags": "110111100111101011111011101101111001010000000011000001100111110010010000122122112221122122111222111111122111211212221221112122122211222221111221111111111111111111", "positions_angstrom": [[1.496, 2.481, 9.772], [1.749, 8.083, 9.648], [0.545, 3.571, 9.082], [0.479, 2.632, 12.228], [0.111, 4.681, 10.178], [8.273, 2.887, 12.17], [4.199, 3.225, 12.961], [4.433, 6.752, 5.495], [5.133, 9.379, 5.991], [8.575, 9.324, 10.737], [4.86, 5.521, 9.748], [10.124, 6.139, 10.762], [9.491, 0.796, 13.266], [8.955, 9.348, 7.131], [7.19, 9.052, 11.581], [5.259, 4.156, 5.551], [1.766, -0.694, 16.97], [8.365, 10.28, 13.938], [2.386, -0.052, 18.384], [4.471, 0.643, 10.526], [6.969, 5.113, 12.784], [8.358, 6.497, 8.385], [3.401, 10.222, 11.404], [5.594, 3.031, 12.11], [2.994, 3.355, 11.805], [4.256, 7.725, 7.932], [8.764, 6.481, 9.928], [9.968, 6.025, 12.326], [6.817, 6.023, 8.308], [3.984, 1.913, 13.829], [0.766, 8.526, 17.051], [7.175, 10.207, 12.787], [5.771, 0.14, 9.715], [9.848, 2.943, 8.107], [9.446, 10.3, 8.345], [4.0, 9.416, 12.629], [4.066, 5.213, 5.929], [1.842, 2.34, 11.346], [5.896, 3.523, 7.961], [5.955, 1.586, 6.036], [10.474, 4.151, 5.818], [6.244, 3.152, 6.415], [1.408, 8.662, 8.168], [2.59, 8.597, 5.928], [10.284, 9.016, 6.206], [8.441, 7.936, 7.705], [6.971, 3.832, 11.847], [9.653, 1.206, 10.603], [6.064, 0.06, 6.649], [7.864, 3.404, 6.228], [1.165, 8.214, 6.635], [2.559, 4.74, 5.481], [1.379, 4.453, 7.984], [7.255, 0.842, 9.752], [2.215, 0.812, 11.75], [1.242, 4.994, 6.433], [0.971, 6.608, 6.464], [2.633, 6.692, 9.638], [9.528, 1.908, 12.061], [8.746, 0.152, 9.795], [6.037, 9.176, 10.416], [7.014, 4.143, 10.232], [9.262, 3.897, 6.893], [3.867, 6.323, 8.722], [2.631, 9.176, 10.399], [5.434, 0.229, 8.149], [4.122, 8.143, 6.334], [0.49, 7.501, 10.437], [6.134, 4.733, 9.022], [9.126, 5.378, 7.535], [7.634, 10.082, 6.492], [3.843, 5.244, 7.528], [4.173, 1.652, 18.475], [5.829, 6.887, 22.344], [5.828, 9.61, 22.151], [0.465, 1.488, 18.76], [9.329, 6.886, 22.343], [7.581, 4.4, 24.106], [0.75, 6.792, 18.459], [2.34, 5.287, 18.61], [9.331, 9.61, 22.151], [0.578, 1.959, 24.156], [9.329, 3.107, 23.732], [9.346, 4.163, 20.064], [7.541, 1.523, 18.942], [4.078, 4.401, 24.106], [9.327, 1.636, 22.343], [4.218, 6.597, 18.62], [4.078, 7.209, 24.158], [7.578, 1.959, 24.161], [9.325, 9.298, 20.057], [0.512, 0.286, 20.396], [9.059, 8.01, 18.27], [9.33, 8.356, 23.734], [0.579, 7.208, 24.157], [0.58, 9.651, 24.108], [7.53, 0.267, 20.513], [2.259, 3.999, 20.092], [4.092, 5.857, 16.766], [6.02, 2.754, 18.392], [9.281, 2.721, 18.294], [7.576, 8.226, 20.365], [0.788, 3.321, 15.692], [0.578, 4.401, 24.106], [2.329, 3.106, 23.732], [7.551, 6.779, 18.949], [5.887, 7.925, 18.428], [8.175, 5.524, 15.482], [7.579, 9.649, 24.108], [8.994, 8.823, 14.33], [4.099, 2.97, 20.034], [9.33, 4.36, 22.148], [2.562, 7.787, 18.547], [2.33, 9.609, 22.151], [5.829, 4.361, 22.15], [5.829, 1.636, 22.345], [4.038, 0.217, 20.415], [5.829, 3.107, 23.733], [7.578, 5.772, 22.632], [3.978, 2.446, 16.698], [2.13, 2.604, 18.473], [7.602, 5.507, 20.548], [2.329, 1.635, 22.343], [7.633, 2.965, 20.34], [4.079, 1.96, 24.159], [4.078, 0.52, 22.634], [5.853, 4.096, 20.038], [7.579, 7.208, 24.16], [2.328, 4.36, 22.149], [2.329, 8.356, 23.733], [0.551, 8.267, 20.045], [9.115, 0.153, 18.497], [0.578, 5.771, 22.632], [5.83, 8.357, 23.734], [0.577, 0.52, 22.633], [2.328, 6.887, 22.341], [4.079, 9.65, 24.109], [4.184, 5.459, 20.428], [2.822, -0.638, 15.807], [2.482, 9.207, 20.081], [0.556, 5.5, 20.435], [7.578, 0.521, 22.634], [4.078, 5.772, 22.632], [5.776, 9.369, 19.998], [5.85, 0.258, 18.441], [0.551, 0.466, 16.771], [1.533, 1.319, 14.489], [9.658, 4.402, 16.526], [8.421, 6.575, 13.627], [6.975, 7.693, 12.354], [4.55, 6.668, 12.316], [4.166, 4.591, 13.818], [5.876, 4.292, 15.903], [0.462, 2.939, 20.266], [6.075, 5.378, 18.503], [4.189, 8.17, 20.333], [2.481, 4.293, 16.598], [0.712, 5.823, 16.731], [9.21, 5.457, 18.511], [9.314, 9.439, 16.616], [5.074, -0.045, 14.852], [7.837, 0.335, 15.358]]}, "run_times": ["melt and quench of 2 cells with the learned potential PET-MAD, 64 runs (162 atoms): 2,029 to 4,530 s each on 4 vCPUs (AMD EPYC, Intel Xeon).", "r²SCAN relaxation, 128 runs (162 atoms): 105 to 1,453 s each on 16 vCPUs (AMD EPYC, Intel Xeon).", "HSE06 single point, 4 runs (162 atoms): 361 to 460 s each on 16 vCPUs (AMD EPYC)."]}